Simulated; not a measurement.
{"formula": "Fe2OF3", "space_group": "Pmn2_1", "property": "effective masses", "method": {"name": "r²SCAN+U without spin–orbit coupling or phonons, as the bare bands' conductivity masses, averaged over each edge's carriers at 300 K", "program": "The DFT code and BoltzTraP2 26.3.1"}, "notes": ["A carrier's mass is the harmonic mean over directions.", "The distance to the next band is the least at one k-point, among the states within 0.1 eV of the edge.", "The masses are averaged over magnetic domains.", "The moments are held in their order, which a real crystal may have lost at 300 K. Another order, even of nearly the same energy, can halve or double a heavy mass.", "Values are capped at 50 mₑ. A heavier mass is only rough, and the interpolation's noise can make it far too light.", "These masses can depend strongly on the U, and with the same U two codes differed by a quarter in one of our tests. Real carriers in such a crystal may hop as small polarons, which are left out.", "The remaining notes are on the crystal's structure and ground state.", "In our tests on five chlorides and bromides, the gap in r²SCAN with a U was up to 1.5 eV too narrow. We have tested no fluoride, whose gap may be several eV too narrow.", "r²SCAN+U can choose the wrong magnetic order, or give one to a crystal that really has none."], "caution": "Some of these results are doubtful; see the notes after them.", "values": {"electron_mass_mₑ": 19, "electron_masses_by_direction_mₑ": {"along c": 12, "along a": 13, "along b": "over 50"}, "electron_density_of_states_mass_mₑ": 12, "effective_density_of_conduction_states_at_300_K_per_cm3": 1.1e+21, "distance_to_the_next_conduction_band_of_its_spin_eV": 0.01, "hole_mass_mₑ": 41, "hole_masses_by_direction_mₑ": {"along a": 20, "along c": 46, "along b": "over 50"}, "hole_density_of_states_mass_mₑ": 20, "effective_density_of_valence_states_at_300_K_per_cm3": 2.3e+21, "distance_to_the_next_valence_band_of_its_spin_eV": 0.0}, "structure": {"cell": {"a": 3.117, "b": 9.453, "c": 4.742}, "sites": [["Fe", "2a", 0, 0.1307, 0], ["Fe", "2a", 0, 0.6403, 0.0568], ["O", "2a", 0, 0.2819, 0.7113], ["F", "2a", 0, 0.4742, 0.3235], ["F", "2a", 0, 0.7626, 0.7217], ["F", "2a", 0, 0.9841, 0.3059]], "relaxed_in": "r²SCAN+U (U = 2.5 eV on Fe)", "starting_structure": "a calculated one from the Alexandria database"}, "ground_state": {"method": "r²SCAN+U", "program": "dft", "energy_above_hull_meV_per_atom": 32, "magnetic_order": "antiferromagnetic"}, "notes_on_the_results": {"notes": ["Electrons: 12.4 mₑ along c, 12.6 along a and 1600 along b, with a harmonic mean of 18.7. Their density-of-states mass, with all bands and valleys, is 12.3 mₑ. At the edge's own wavevector, the next band of its spin lies 0.10 eV higher. Among the states within 0.1 eV of the edge, that vertical distance falls to about 0.01 eV.", "Holes: 19.6 mₑ along a, 46.5 along c and 18000 along b, with a harmonic mean of 41.3. Their density-of-states mass, with all bands and valleys, is 20.1 mₑ. At the edge's own wavevector, the next band of its spin lies 0.11 eV lower. Among the states within 0.1 eV of the edge, that vertical distance falls to zero.", "The magnetic cell is twice as large as the crystal's primitive cell. That folds the bands, so the next band can be the same one, brought from another wavevector.", "The remaining notes are on the crystal's structure and ground state.", "In its magnetic order, a distortion strains the crystal by up to 0.5% and shifts atoms by up to 0.04 Å, which is averaged out in the structure that is given."], "on_the_method": {"known_error": "We have no test on magnets or on bands as narrow as its electrons' and holes', whose masses depend strongly on the functional and the U, and whose real carriers often hop as small polarons."}}, "run_times": {"this_property": ["r²SCAN+U single point with band energies, 4 runs (24 atoms, 128 k-points, spin-polarised): from 22 s (bands at 40 k-points) to 4.5 min (bands at 320 k-points) on 16 vCPUs, summing to 9.9 min.", "BoltzTraP2, band interpolation and Boltzmann transport (24 atoms, 16 bands, 90 irreducible k-points): 7 s on 4 vCPUs (AMD EPYC).", "Together these used 2.7 vCPU-hours."]}}